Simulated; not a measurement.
{"formula": "MoFe14Ga", "space_group": "Cmmm", "property": "magnetic ground state among collinear orders", "method": {"name": "r²SCAN", "program": "dft", "known_error": "On metals of V to Ni other than oxides and halides in our tests, it told rightly whether a magnet has a net moment or is an antiferromagnet in 82 of 96, made strong magnets' net moments 14% too large on average, and gave moments to 13 of 22 that have no magnetic order. Its competing phases and elements may have used any of our builds. Put on one zero, their energies agreed within 0.13 meV per atom in nine of ten, but about one magnetic run in fifty ended in another state."}, "notes": ["The moments are spins alone, and a site's is that within a sphere whose radius is about 0.4 of its atom's shortest bond.", "A label such as Fe1 counts that element's sites, in the structure's order.", "Moments that are too large can reverse the polarisation's sign, as they do in iron.", "r²SCAN puts the magnetic metals Cr, Fe and Co too low in energy beside many of their compounds, so one that has been made can seem unstable, most of all where that element is among its competing phases.", "In our tests r²SCAN made most magnetic metals' net moments too large, a few by over half. A weak moment can be several times too large, and even a large one may not be real."], "caution": "Some of these results are doubtful; see the notes after them.", "structure": {"cell": {"a": 5.828, "b": 8.135, "c": 8.141}, "sites": [["Mo", "2a", 0, 0, 0], ["Fe", "2c", 0.5, 0, 0.5], ["Fe", "2d", 0, 0, 0.5], ["Fe", "4e", 0.25, 0.25, 0], ["Fe", "4f", 0.25, 0.25, 0.5], ["Fe", "8n", 0, 0.252, 0.2507], ["Fe", "8o", 0.2479, 0, 0.2572], ["Ga", "2b", 0.5, 0, 0]], "relaxed_in": "r²SCAN", "starting_structure": "a calculated one from the Alexandria database"}, "values": {"magnetic_order": "ferrimagnetic", "kind_of_order_is_decided_in_this_method": true, "net_moment_μB_per_formula_unit": 34.92, "magnetisation_T": 2.11, "site_moments_μB": {"Mo": -0.64, "Fe1": 2.82, "Fe2": 2.74, "Fe3": 2.41, "Fe4": 2.83, "Fe5": 2.77, "Fe6": 2.67, "Ga": -0.1}, "spin_polarisation_at_fermi_level_percent": -24, "list_of_orders": [{"order": "parallel spins on Fe1, Fe2, Fe3, Fe4, Fe5 and Fe6 with Mo opposed", "energy_meV_per_magnetic_atom": 0}, {"order": "spins opposed in none of the Fe2–Fe6 pairs at 2.45 Å, none of the Fe1–Fe6 pairs at 2.46 Å, none of the Fe1–Fe4 pairs at 2.50 Å, half of the Fe3–Fe5 pairs at 2.51 Å and none of the Fe3–Fe3 pairs at 2.91 Å", "energy_meV_per_magnetic_atom": 39}, {"order": "spins opposed in none of the Fe2–Fe6 pairs at 2.45 Å, none of the Fe1–Fe6 pairs at 2.46 Å, none of the Fe1–Fe4 pairs at 2.50 Å, half of the Fe3–Fe5 pairs at 2.51 Å and all of the Fe3–Fe3 pairs at 2.91 Å", "energy_meV_per_magnetic_atom": 40}, {"order": "spins opposed in all of the Fe2–Fe6 pairs at 2.45 Å, none of the Fe1–Fe6 pairs at 2.46 Å, none of the Fe1–Fe4 pairs at 2.50 Å, none of the Fe3–Fe5 pairs at 2.51 Å and none of the Fe3–Fe3 pairs at 2.91 Å", "energy_meV_per_magnetic_atom": 101}]}, "ground_state": {"method": "r²SCAN", "program": "dft", "energy_above_hull_meV_per_atom": 51}, "notes_on_the_results": {"notes": ["By their coarse meshes of k-points, the list's energies can be several meV off.", "The polarisation is averaged over about 0.1 eV, and is negative since it favours the minority spin.", "This is the lowest state found from 42 collinear starts. The list's distances and energies, per Fe, are from rougher runs with fewer k-points, on the structure relaxed from parallel spins. With the two compared states relaxed and with the full k-points, the best other state whose large spins aren't parallel lies 37 meV per Fe higher. The list leaves out further states, from +109 up."]}}